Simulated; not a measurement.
{"fragment": "IrCp(CO)2", "formula": "IrC7H5O2", "abbreviations": {"Cp": "cyclopentadienyl, C5H5"}, "face": "Ir(111)", "about": "Part of a network of reactions for the thermal atomic layer deposition of Ir on itself. The slab was cut from the crystal at rev-vdW-DF2's lattice (a = 3.859 Å), and is 11.1 Å thick, with its lowest 67% of atoms held. In rev-vdW-DF2's tests of this slab with Cl, CO and an adatom, a finer k-mesh than the energies' moved an energy of adsorption by up to 0.02 eV (1.0%), a wider cell (where the site was the same) by 0.05 eV (2.3%), and more held layers by 0.06 eV (2.9%), where the percentages are of those energies' mean size.", "method": "Plane-wave PAW DFT. rev-vdW-DF2 made the structures and vibrations, from starts that learned potentials proposed, and r²SCAN+rVV10, optB88-vdW and RPBE are single points on those structures. optB88-vdW is close kin to rev-vdW-DF2, so their agreement shows little, and RPBE has no dispersion, so it binds large fragments too weakly. A star marks what is adsorbed. Each fragment is alone in its cell on a clean face, where a film that grows is crowded and rough. Energies are electronic, with no zero-point energy unless they say so. The slab is Ir150, with its lowest 100 atoms held, in a cell of 1.61 nm² by 30 Å, with a dipole correction. Its k-mesh is 2×2 shifted for structures and 3×3 shifted for energies, which are extrapolated from a Gaussian smearing of 0.2 eV. Each energy had a search for lower electronic states. rev-vdW-DF2's also tested for a magnet, and the other methods have spin only where it found one. Free molecules and solids were relaxed in rev-vdW-DF2 too, in cells and meshes of their own, and each method has one cutoff for them and the slab. Atoms count as bonded within 1.22 times the sum of their covalent radii plus 0.1 Å, and hollows of different stacking aren't told apart. Wavenumbers are with the slab held still, so by the reduced mass the stretch of a bond to one of its atoms is too low, by up to about half where that atom is much the lighter.", "search": "The learned potential PET-MAD relaxed 112 starts, which were made by bringing the free molecule down onto the face, and as that could put its centre on the slab, 72 more that were docked. It then tried 96 changes to the lowest. Another learned potential relaxed 144 more starts. DFT relaxed 4 of the proposed structures.", "known_errors": ["Against 9 binding energies of H, O and small molecules on Ru, Rh and Ir, derived from measurements, the mean absolute error was 0.33 eV (29% of the mean size) in rev-vdW-DF2, 0.49 (43%) in r²SCAN+rVV10, 0.33 (29%) in optB88-vdW and 0.29 (25%) in RPBE. In rev-vdW-DF2, all of them were too strong. RPBE's error is mostly that of NH₃ and two alkanes, which it binds too weakly or not at all. In rev-vdW-DF2, 7 differences between them of over 0.2 eV (0.61 on average) were 25% off, and 100% had the right sign. So rev-vdW-DF2 missed our pass mark (0.2 eV and 25%, with differences under 50% off and 85% right in sign). Trends between faces are barely tested. No measured case had a halogen, a precursor or a large ligand, or was on Mo or a compound.", "In all 26 whole reactions that were checked against tabulated enthalpies (of metal halides, carbonyls and RuO₄), all four methods put the way from the gaseous precursor to the film too far uphill, by a mean 1.6 to 1.9 eV a molecule (47% to 57% of the mean size). Their spread doesn't show this error, and how it's shared among the steps is unknown.", "A random 75 early fragments were searched again, about three times as hard and from another seed. In rev-vdW-DF2 that found a state over 0.1 eV lower (3% of a mean formation energy) in 6 of them, by at most 0.8 eV. The larger ones among them had had about 50 to 65 starts on PET-MAD, where later ones have 112."], "first_starts_that_became_something_else_on_PET-MAD": {"Ir(cyclo[CCHCHCHCH])(CO)2* + H*": 1}, "adsorption_energy_eV": {"reaction": "IrCp(CO)2(g) → IrCp(CO)2*", "rev-vdW-DF2": -3.55, "r²SCAN+rVV10": -4.08, "optB88-vdW": -3.45, "RPBE": -1.36, "range": "2.72 eV, 87% of their mean size (0.63 eV without RPBE)", "signs": "agree"}, "formation_energy_eV": {"reaction": "Ir(solid) + 7 CH4(g) + 2 H2O(g) → IrCp(CO)2* + 13.5 H2(g)", "rev-vdW-DF2": 6.78, "r²SCAN+rVV10": 7.54, "optB88-vdW": 6.67, "RPBE": 9.33, "range": "2.66 eV, 35% of their mean size (0.87 eV without RPBE)", "signs": "agree"}, "desorption": {"about": "Whole, by detailed balance with an ideal gas, assuming that every collision sticks with no barrier, on 15 sites a nm². It may react sooner. The adsorbate's atoms vibrate harmonically on a rigid slab, with imaginary modes and those under 50 cm⁻¹ raised to that, which understates the entropy of what is loosely bound.", "°C": [200, 300, 400], "rev-vdW-DF2_zero_point_change_on_adsorbing_eV": -0.05, "free_energy_of_adsorption_at_10_Pa_eV": {"rev-vdW-DF2": [-2.08, -1.77, -1.46], "r²SCAN+rVV10": [-2.61, -2.3, -1.99], "optB88-vdW": [-1.98, -1.66, -1.36], "RPBE": [0.11, 0.42, 0.73]}, "log10_rate_constant_per_s": {"rev-vdW-DF2": [-18.5, -11.9, -7.3], "r²SCAN+rVV10": [-24.1, -16.6, -11.3], "optB88-vdW": [-17.4, -11.0, -6.6], "RPBE": [4.8, 7.3, 9.1], "range": [28.9, 23.9, 20.4], "range_without_RPBE": [6.7, 5.6, 4.7]}}, "in_rev-vdW-DF2": {"bonded": "Ir to 3 Ir; C to 1 Ir (×5)", "bonds_to_the_slab_Å": {"Ir1–Ir(s)": [2.56, 2.59, 2.85], "C2–Ir(s)": [2.16], "C4–Ir(s)": [2.19], "C6–Ir(s)": [2.23], "C10–Ir(s)": [2.16], "C14–Ir(s)": [1.98]}, "own_bonds_Å": {"C2–C4": 1.49, "C4–C6": 1.44, "Ir1–C8": 2.14, "C6–C8": 1.51, "C2–C10": 1.52, "C8–C10": 1.52, "Ir1–C12": 1.87, "C12–O13": 1.16, "Ir1–C14": 2.11, "C14–O15": 1.18}, "bader_charge_e": -0.19, "bader_charges_e": {"Ir1": 0.4, "C2": -0.09, "C4": -0.09, "C6": -0.07, "C8": -0.1, "C10": -0.09, "C12": 0.94, "O13": -1.1, "C14": 0.82, "O15": -1.07}, "work_function_eV": {"clean": 5.75, "with_it": 5.34}, "d_band_centre_of_the_bonded_atoms_when_clean_eV": -2.13, "largest_move_of_a_slab_atom_Å": 0.25, "wavenumbers_cm-1": "46 56 58 76 90 146 162 209 233 244 326 378 412 427 433 434 452 490 513 589 616 722 741 842 858 882 906 930 950 957 990 1025 1042 1164 1207 1212 1295 1308 1807 1984 2880 2981 3025 3054 3087", "poses_and_their_eV_above_it_on_the_structures_mesh": [["Ir to 3 Ir; C to 1 Ir (×5)", 0.0], ["Ir to 3 Ir; C to 1 Ir (×5)", 0.06], ["Ir to 3 Ir; C to 1 Ir (×4)", 0.15], ["Ir to 3 Ir; C to 1 Ir (×2)", 0.3]], "structure_Å": "Ir1 0.00 0.00 2.12; C2 4.25 0.95 2.10; H3 4.93 1.53 2.74; C4 4.29 -0.53 2.20; H5 5.20 -1.06 2.52; C6 2.97 -1.06 2.36; H7 2.79 -2.07 2.75; C8 2.05 0.08 2.73; H9 1.98 0.12 3.84; C10 2.77 1.29 2.17; H11 2.52 2.25 2.62; C12 -0.54 1.15 3.49; O13 -0.87 1.93 4.28; C14 -1.68 -1.26 2.21; O15 -2.12 -1.82 3.16; Ir(s) -1.86 -1.08 0.25; Ir(s) 0.89 -1.16 -0.02; Ir(s) -0.51 1.35 0.00; Ir(s) 4.95 1.29 0.09; Ir(s) 3.58 -1.14 0.22; Ir(s) 2.24 1.33 0.08"}, "notes_on_the_results": {"doubts": ["It has a ring that lies on the slab, and holds its Ir by only one carbon, so it's well on the way to splitting."]}, "run_times": ["a search for a fragment's poses with the learned potential PET-MAD (165 atoms): 2,507 s on 16 vCPUs (AMD EPYC).", "relaxations with a learned potential, and not DFT (165 atoms): 44 s on one shared H100.", "rev-vdW-DF2 relaxation of a slab, 5 runs (150 to 165 atoms): 177 to 2,018 s each on 16 vCPUs (AMD EPYC).", "a run of the DFT code that needed more memory, 2 runs (150 to 165 atoms): 260 to 376 s each on 16 vCPUs (AMD EPYC).", "rev-vdW-DF2 single point on a slab, with a search for lower electronic states, 2 runs (150 to 165 atoms): 962 to 983 s each on 32 vCPUs (AMD EPYC, Intel Xeon).", "r²SCAN+rVV10 single point on a slab, with a search for lower electronic states, 2 runs (150 to 165 atoms): 475 to 987 s each on 16 vCPUs (AMD EPYC).", "optB88-vdW single point on a slab, with a search for lower electronic states, 2 runs (150 to 165 atoms): 189 to 369 s each on 16 vCPUs (AMD EPYC).", "RPBE single point on a slab, with a search for lower electronic states, 2 runs (150 to 165 atoms): 123 to 305 s each on 16 vCPUs (AMD EPYC).", "rev-vdW-DF2 single point on a slab, with a search for lower electronic states (150 atoms): 111 s on 16 vCPUs (AMD EPYC).", "rev-vdW-DF2 force constants of an adsorbate by finite differences in the DFT code, 3 runs (165 atoms): 2,319 to 2,809 s each on 16 vCPUs (AMD EPYC)."]}